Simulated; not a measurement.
{"material": "amorphous SiO₂/largely crystalline HfO₂ with an oxide layer of 75% In and 25% Sr", "family": "dipole layers between amorphous silica and largely crystalline hafnia", "design": {"dopant": "In", "codopant": "Sr", "share": 25}, "added_cations_1e14_per_cm2": {"In": 5.44, "Sr": 1.81}, "method": "Learned potentials made this structure. NEP89 quenched the two films, and PET-MAD relaxed them, and then, with every mass set to 25 u, melted the middle of the stack at 5000 K, held it at 3200 K for 4.5 ps, cooled it to 1400 K in 9 ps and then to 100 K, and relaxed it. r²SCAN at 500 eV (PAW, Γ point, dipole correction) then relaxed it for up to 12 steps, towards 0.12 eV/Å. Atoms tagged 0 stayed where the potentials put them, and those tagged 2 moved as one body. The undoped stacks' and crystalline oxides' values were calculated beforehand in the DFT code, with the same PAW files. A threshold shift is the vacuum step of a blank, which is the same stack with a layer of HfO₂, less this stack's.", "check_against_measurements": "This method missed its check: for six elements, differences between mean shifts were 0.32 V off, where 0.25 was allowed and predicting no change gives 0.44. That supports a large change's direction, and not its size. The other quantities are unchecked. No measured shift was compared for In. Measured with Sr alone, in other stacks: the most negative of five caps of unknown dose (Kirsch et al., Applied Physics Letters, 2008), whose shifts were 0.25 to 0.6 V in size (Sivasubramani et al., VLSI Symposium 2007).", "limits": "There is no silicon channel, gate metal or fixed charge, and the layer was put at the interface by hand. The potentials have no explicit long-range electrostatics. PET-MAD's energies favour large dipoles more than r²SCAN's do, so it probably exaggerates differences between layers. The slab's free faces can set its gap. The melt's height is fixed by an assumed volume for each oxide, which the added thickness mostly repeats.", "note": "This is one small glass. Its step scatters from glass to glass by 0.6 to 1.2 V, depending on the layer, so only the mean of many is a prediction. A state's shares are as the DFT code divides it among the atoms, and another division would give other shares.", "zero_of_the_shifts": "The blank only adds HfO₂ to HfO₂, which should shift nothing, yet its vacuum step lies 0.26 ± 0.05 V from that of the stack with no layer, for an unknown cause. So the zero of these shifts is unsure by about that much, and those from the blank were mostly more negative than the measured ones.", "threshold_shift_of_all_cells_V": {"mean": -0.549, "standard_error": 0.076, "cells": 127, "mean_from_the_stack_with_no_layer": -0.278}, "r2SCAN": {"vacuum_step_hafnia_less_silica_eV": -0.713, "slab_gap_eV": 2.935, "highest_filled_state_shares": {"Si": 0.0, "O": 0.95, "Hf": 0.0, "In": 0.04, "Sr": 0.0}, "lowest_empty_state_shares": {"Si": 0.03, "O": 0.56, "Hf": 0.03, "In": 0.38, "Sr": 0.01}, "threshold_shift_V": -0.981, "largest_force_left_eV_per_angstrom": 0.101, "dopants": {"In": {"effective_coordination_number": 4.24, "oxygen_bond_angstrom": 2.098, "share_of_its_oxygens_on_Si": 0.44, "share_of_its_oxygens_on_Hf": 0.44}, "Sr": {"effective_coordination_number": 5.63, "oxygen_bond_angstrom": 2.562, "share_of_its_oxygens_on_Si": 0.54, "share_of_its_oxygens_on_Hf": 0.38}}, "Si_O_Si_bridges": 43, "oxygens_on_one_Si": 10, "O_O_bonds": 0}, "structure_from_the_learned_potentials": {"cell_angstrom": [10.5, 10.5, 29.0], "elements": "Si O O O O O Si O O O O O Si Si O Si O O O Si O O O Si O Si Si Si O O Si Si O Si Si Si O O O Si Si O Si O O Si O O O O O Si O Si O O O O Si O Si O Si O O O O O O O O O O O O O O O Hf Hf O O O O O Hf Hf Hf Hf O O O O O O O Hf O Hf Hf O Hf O Hf Hf O O O O O Hf O O O O O O Hf O O O Hf O O Hf Hf O Hf O O Hf O Hf Hf O Hf O O O O O O Hf Hf O O In O In O O O O In O O In O O In In Sr Sr", "tags": "1101111100111111100001001000011101100010000010000010101010100010111001111112221212212121112122112122222122211121121221121211111222122122111222111111111111111111111", "positions_angstrom": [[9.879, 1.002, 11.612], [9.382, 0.074, 14.736], [5.498, 1.942, 7.742], [5.711, 8.165, 11.854], [8.323, 1.352, 11.855], [3.759, 7.883, 9.893], [2.608, 6.853, 9.428], [7.917, 2.009, 16.33], [8.62, 5.064, 6.642], [3.021, 6.167, 7.948], [3.193, 1.516, 12.328], [7.63, 3.691, 10.924], [5.027, 8.728, 10.514], [7.248, 2.573, 12.049], [1.389, 7.825, 12.609], [5.503, 6.663, 12.462], [2.165, 6.055, 10.788], [2.45, 4.68, 5.739], [6.457, 4.384, 7.971], [3.416, 8.642, 6.203], [3.221, 0.674, 7.382], [8.063, 5.812, 9.302], [1.993, 8.897, 6.999], [6.089, 3.212, 6.92], [8.569, 6.118, 11.821], [8.752, 9.887, 7.264], [2.376, 6.126, 6.434], [6.188, 8.374, 7.754], [5.011, 3.895, 5.916], [3.818, 1.842, 9.856], [1.662, 4.41, 14.704], [4.386, 1.261, 11.264], [9.232, 0.253, 5.965], [7.595, 5.321, 10.868], [3.819, 3.45, 16.375], [0.744, 7.982, 7.526], [3.233, 3.182, 7.735], [9.786, 8.64, 7.437], [1.143, 7.601, 9.065], [7.53, 5.58, 7.758], [8.826, 3.444, 6.543], [0.48, 1.343, 7.582], [0.002, 1.269, 6.023], [3.533, 9.895, 5.173], [1.756, 5.367, 13.423], [3.462, 3.5, 6.135], [7.404, 2.807, 6.072], [4.726, 8.61, 7.136], [8.807, 0.345, 8.584], [3.287, 2.171, 5.229], [3.896, 6.56, 12.693], [3.953, 1.818, 8.284], [10.12, 9.917, 11.854], [2.821, 0.724, 5.776], [1.959, 2.89, 14.237], [9.991, 2.781, 5.616], [5.761, 1.948, 11.71], [9.069, 2.975, 8.085], [2.313, 6.516, 12.416], [6.768, 6.92, 7.336], [9.789, 1.638, 8.642], [0.836, 6.633, 6.595], [1.883, 1.592, 13.261], [7.237, 9.408, 7.09], [4.548, 10.197, 10.908], [10.308, 1.641, 10.152], [0.441, 1.788, 12.571], [3.229, 7.18, 5.522], [1.272, 0.677, 5.262], [6.017, 5.678, 11.263], [7.375, 3.105, 13.537], [6.153, 8.674, 9.338], [3.65, 7.084, 18.262], [8.952, 5.43, 20.137], [8.964, 1.876, 20.145], [10.071, 5.385, 23.778], [2.014, 5.391, 23.817], [7.582, 3.643, 22.009], [2.439, 1.783, 18.552], [0.866, 0.135, 23.398], [6.236, 1.914, 19.93], [10.108, 3.635, 21.821], [2.015, 8.884, 23.817], [9.026, 0.169, 18.148], [4.815, 5.397, 23.759], [10.345, 0.096, 19.651], [3.446, 8.89, 22.283], [10.402, 3.594, 19.729], [2.439, 5.364, 18.492], [6.243, 8.902, 19.886], [4.817, 1.896, 23.761], [0.982, 8.803, 19.629], [10.108, 7.137, 21.821], [4.856, 7.142, 21.8], [0.975, 1.824, 20.012], [1.836, 0.283, 14.243], [8.699, 5.393, 22.305], [1.128, 6.82, 17.797], [8.698, 1.893, 22.305], [0.866, 7.138, 23.4], [7.584, 7.145, 22.01], [6.107, 0.145, 23.393], [4.815, 8.894, 23.757], [2.519, 8.857, 18.224], [0.867, 3.636, 23.4], [2.328, 0.137, 21.999], [4.856, 3.64, 21.804], [3.729, 8.897, 20.121], [9.71, 7.556, 14.788], [3.687, 5.296, 20.129], [6.108, 3.644, 23.392], [9.112, 3.641, 18.215], [6.541, 7.096, 18.207], [7.255, 5.394, 23.822], [3.728, 1.936, 20.105], [2.33, 3.64, 22.002], [10.071, 8.893, 23.777], [7.641, 8.921, 18.35], [6.577, 3.68, 18.125], [2.017, 1.886, 23.817], [3.051, 1.998, 16.478], [6.108, 7.144, 23.389], [6.233, 5.381, 19.984], [5.111, 3.493, 15.519], [5.102, 7.164, 19.691], [7.689, 5.391, 18.481], [6.525, 0.187, 18.13], [3.447, 1.889, 22.285], [7.258, 1.896, 23.827], [7.58, 0.146, 22.011], [5.191, 3.662, 19.71], [7.255, 8.896, 23.823], [3.446, 5.392, 22.285], [5.137, 0.117, 19.685], [2.327, 7.14, 21.998], [8.698, 8.895, 22.304], [8.967, 8.84, 20.088], [1.379, 3.551, 18.207], [3.93, 3.795, 18.012], [4.855, 0.143, 21.804], [10.075, 1.886, 23.774], [10.106, 0.133, 21.818], [10.334, 7.121, 19.673], [7.719, 1.907, 18.457], [0.239, 4.477, 15.456], [6.23, 6.464, 13.875], [10.174, 6.273, 16.337], [1.002, 5.409, 19.932], [0.25, 9.242, 13.878], [2.772, 4.666, 15.924], [7.978, 5.474, 16.23], [9.074, 7.094, 18.062], [7.403, 8.848, 16.294], [7.382, 0.219, 15.305], [5.441, 0.266, 14.755], [3.769, 0.073, 18.178], [3.674, 0.029, 15.625], [1.201, 0.287, 18.021], [2.566, 8.97, 16.273], [7.102, 3.728, 15.424], [7.628, 7.259, 15.036], [9.933, 7.691, 10.923], [10.44, 1.752, 16.073]]}, "structure_after_r2SCAN": {"cell_angstrom": [10.5, 10.5, 29.0], "elements": "Si O O O O O Si O O O O O Si Si O Si O O O Si O O O Si O Si Si Si O O Si Si O Si Si Si O O O Si Si O Si O O Si O O O O O Si O Si O O O O Si O Si O Si O O O O O O O O O O O O O O O Hf Hf O O O O O Hf Hf Hf Hf O O O O O O O Hf O Hf Hf O Hf O Hf Hf O O O O O Hf O O O O O O Hf O O O Hf O O Hf Hf O Hf O O Hf O Hf Hf O Hf O O O O O O Hf Hf O O In O In O O O O In O O In O O In In Sr Sr", "tags": "1101111100111111100001001000011101100010000010000010101010100010111001111112221212212121112122112122222122211121121221121211111222122122111222111111111111111111111", "positions_angstrom": [[9.956, 0.777, 11.488], [9.514, -0.25, 14.456], [5.498, 1.942, 7.742], [5.702, 7.897, 11.802], [8.402, 1.149, 11.731], [3.715, 7.818, 9.931], [2.585, 6.802, 9.402], [7.938, 1.531, 15.958], [8.62, 5.064, 6.642], [3.021, 6.167, 7.948], [3.342, 1.466, 12.282], [7.77, 3.547, 10.742], [5.03, 8.598, 10.528], [7.399, 2.43, 11.886], [1.419, 7.549, 12.426], [5.451, 6.362, 12.317], [2.124, 5.824, 10.614], [2.45, 4.68, 5.739], [6.457, 4.384, 7.971], [3.416, 8.642, 6.203], [3.221, 0.674, 7.382], [8.106, 5.787, 9.299], [1.993, 8.897, 6.999], [6.089, 3.212, 6.92], [8.418, 5.982, 11.887], [8.752, 9.887, 7.264], [2.376, 6.126, 6.434], [6.188, 8.374, 7.754], [5.011, 3.895, 5.916], [3.864, 1.718, 9.843], [1.693, 4.102, 14.495], [4.508, 1.157, 11.224], [9.232, 0.253, 5.965], [7.581, 5.164, 10.804], [3.899, 3.041, 15.997], [0.744, 7.982, 7.526], [3.233, 3.182, 7.735], [9.786, 8.64, 7.437], [1.14, 7.59, 9.059], [7.53, 5.58, 7.758], [8.826, 3.444, 6.543], [0.48, 1.343, 7.582], [0.002, 1.269, 6.023], [3.533, 9.895, 5.173], [1.751, 5.013, 13.182], [3.462, 3.5, 6.135], [7.404, 2.807, 6.072], [4.726, 8.61, 7.136], [8.807, 0.345, 8.584], [3.287, 2.171, 5.229], [3.858, 6.257, 12.5], [3.953, 1.818, 8.284], [10.19, 9.689, 11.612], [2.821, 0.724, 5.776], [1.948, 2.558, 14.145], [9.991, 2.781, 5.616], [5.892, 1.863, 11.576], [9.069, 2.975, 8.085], [2.29, 6.217, 12.24], [6.768, 6.92, 7.336], [9.789, 1.638, 8.642], [0.836, 6.633, 6.595], [1.99, 1.311, 13.118], [7.237, 9.408, 7.09], [4.641, 10.077, 10.966], [10.376, 1.595, 10.115], [0.536, 1.495, 12.468], [3.229, 7.18, 5.522], [1.272, 0.677, 5.262], [5.976, 5.424, 11.08], [7.608, 3.079, 13.306], [6.143, 8.597, 9.342], [3.781, 6.595, 17.826], [9.072, 4.915, 19.704], [9.066, 1.376, 19.737], [10.171, 4.877, 23.353], [2.114, 4.883, 23.392], [7.682, 3.135, 21.584], [2.531, 1.252, 18.146], [0.966, -0.373, 22.973], [6.331, 1.421, 19.494], [10.209, 3.127, 21.395], [2.116, 8.376, 23.392], [9.114, -0.318, 17.741], [4.916, 4.889, 23.334], [10.439, -0.402, 19.244], [3.547, 8.382, 21.858], [10.523, 3.099, 19.307], [2.558, 4.9, 18.06], [6.345, 8.412, 19.476], [4.918, 1.388, 23.336], [1.096, 8.322, 19.267], [10.208, 6.629, 21.396], [4.957, 6.634, 21.375], [1.075, 1.324, 19.607], [2.025, -0.077, 13.945], [8.799, 4.885, 21.88], [1.266, 6.441, 17.422], [8.799, 1.385, 21.88], [0.967, 6.63, 22.974], [7.684, 6.637, 21.584], [6.207, -0.363, 22.967], [4.916, 8.386, 23.332], [2.582, 8.327, 17.796], [0.968, 3.128, 22.974], [2.428, -0.371, 21.574], [4.956, 3.132, 21.379], [3.825, 8.404, 19.682], [9.844, 7.184, 14.371], [3.794, 4.812, 19.707], [6.209, 3.136, 22.967], [9.25, 3.08, 17.776], [6.648, 6.605, 17.816], [7.356, 4.886, 23.397], [3.834, 1.425, 19.669], [2.431, 3.132, 21.577], [10.172, 8.385, 23.352], [7.746, 8.414, 17.94], [6.699, 3.207, 17.678], [2.118, 1.378, 23.392], [3.217, 1.559, 16.13], [6.209, 6.636, 22.964], [6.352, 4.88, 19.572], [5.118, 3.131, 15.035], [5.204, 6.67, 19.273], [7.801, 4.926, 18.073], [6.614, -0.326, 17.69], [3.548, 1.381, 21.86], [7.359, 1.388, 23.402], [7.681, -0.362, 21.586], [5.3, 3.183, 19.294], [7.356, 8.388, 23.398], [3.547, 4.884, 21.86], [5.23, -0.392, 19.249], [2.428, 6.632, 21.573], [8.799, 8.387, 21.878], [9.067, 8.353, 19.684], [1.52, 3.04, 17.807], [4.09, 3.399, 17.603], [4.955, -0.365, 21.379], [10.176, 1.378, 23.348], [10.207, -0.375, 21.393], [10.461, 6.644, 19.303], [7.815, 1.388, 18.07], [0.281, 4.178, 15.233], [6.095, 6.075, 13.74], [10.259, 6.005, 15.992], [1.112, 4.925, 19.484], [0.413, 8.957, 13.702], [2.848, 4.326, 15.673], [8.085, 5.067, 15.883], [9.187, 6.652, 17.704], [7.586, 8.289, 15.876], [7.501, -0.307, 15.013], [5.569, -0.184, 14.422], [3.876, -0.449, 17.714], [3.806, -0.455, 15.297], [1.299, -0.236, 17.634], [2.594, 8.493, 15.83], [7.109, 3.311, 15.236], [7.8, 6.73, 14.498], [9.891, 7.444, 10.865], [10.419, 1.557, 15.78]]}, "run_times": ["melt and quench of 2 cells with the learned potential PET-MAD, 64 runs (163 atoms): 2,027 to 4,912 s each on 4 vCPUs (AMD EPYC, Intel Xeon).", "r²SCAN relaxation, 127 runs (163 atoms): 136 to 1,043 s each on 16 vCPUs (AMD EPYC, Intel Xeon).", "HSE06 single point, 4 runs (163 atoms): 420 to 833 s each on 16 vCPUs (AMD EPYC, Intel Xeon)."]}